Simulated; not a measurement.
{"formula": "BaSr2O3", "space_group": "Immm", "property": "point defect", "of": {"defect": "Sr vacancy"}, "method": {"name": "r²SCAN supercell at one k-point, searched from several starting structures in PBEsol, corrected for its size, and set against HSE06's band edges", "program": "VASP 6.6.1, with our DFT code for the band edges and the permittivity, and pydefect 0.10.1 for the correction", "known_error": "This sort of defect wasn't checked systematically, but donors' levels deeper than 0.1 eV were 0.4 eV from measured ones on average, and anion vacancies' 0.6 eV, and localised holes were up to 0.8 eV too deep; formation energies were 0.5 eV off for Schottky and Frenkel pairs, nearly all in halides, and a like calculation of neutral oxygen vacancies was 0.8 eV off."}, "notes": ["Charges from +2 to −2 were calculated, in a supercell of 54 atoms whose images lie 11.2 Å apart. There, at one mean-value k-point, away from Γ, VASP relaxed 23 defect structures with PBEsol, and then, with r²SCAN, the best at each charge that the defect held. A relaxation stops, often at its first step in the second functional, once it is predicted to gain under 4 meV more in the first or 8 meV in the second, and that gain is counted. One that runs out of steps may have up to 50 meV left. The size correction (after Kumagai and Oba) uses a static permittivity of 24 to 33 by axis.", "The remaining notes are on the crystal's structure and ground state.", "The gap in r²SCAN is typically 20 to 30% too narrow, by our tests."], "caution": "Some of these results are doubtful; see the notes after them.", "structure": {"cell": {"a": 3.726, "b": 5.301, "c": 11.267}, "sites": [["Ba", "2a", 0, 0, 0], ["Sr", "4i", 0, 0, 0.3316], ["O", "2d", 0.5, 0, 0.5], ["O", "4j", 0.5, 0, 0.1783]], "relaxed_in": "r²SCAN", "starting_structure": "a calculated one from the Alexandria database"}, "values": {"host_band_gap_eV": 3.92, "stable_charges": [0, -1, -2], "further_charges_may_be_stable": true, "transition_levels": [{"charges": "0/-1", "above_valence_band_eV": null, "below_conduction_band_eV": null}, {"charges": "-1/-2", "above_valence_band_eV": 0.89, "below_conduction_band_eV": 3.04, "kind": "hole localised at the defect"}], "formation_energy_with_fermi_level_at_valence_band_top_eV": {"0": null, "-1": 3.38, "-2": 4.26}, "formation_energy_with_fermi_level_in_mid_gap_eV": 0.34, "growth_for_these_energies": {"favours_the_defect": "most", "chemical_potentials_from_elements_at_0_K_eV": {"Sr": -4.85}, "in_equilibrium_with": ["the phases into which the crystal would decompose, in its place", "O₂ gas at 1000 K and 1 bar", "solid SrO from the Materials Project"]}, "opposite_growth": {"chemical_potentials_from_elements_at_0_K_eV": {"Sr": -0.49}, "in_equilibrium_with": ["the phases into which the crystal would decompose, in its place", "solid BaO from the Materials Project", "solid SrO from the Materials Project", "solid Ba₂O from our own calculations"], "adds_to_formation_energy_eV": 4.36}, "unpaired_electrons": {"-1": 1, "-2": 0}, "capture_of_a_carrier": {"charge_before": -1, "captures": "electron", "zero_phonon_line_eV": 3.04, "relaxation_energy_eV": 0.79, "mean_phonon_energy_meV": 36, "huang_rhys_factor": 21.9, "classical_barrier_to_nonradiative_capture_eV": 1.59, "emission_peak_if_radiative_eV": 2.24, "emission_width_at_300_K_eV": 0.51}}, "ground_state": {"method": "r²SCAN", "program": "our DFT code", "energy_above_hull_meV_per_atom": 25, "magnetic_order": "none"}, "notes_on_the_results": {"notes": ["Aligned by the mean electrostatic potential, HSE06's valence-band top lies 0.75 eV below r²SCAN's, and its conduction-band bottom 0.34 eV above r²SCAN's, whose gap is 2.84 eV with the supercell's settings. Unless it is said below, a deep level stays put while those edges move, so its depth changes by that edge's shift.", "The level (0/−1) isn't given: a further hole may well be held like the one before it, but this method can't show how deeply. At the level (−1/−2) the hole is localised on a single O (one with 2 Ba and 3 Sr neighbours). Its energy is taken from the orbital that it empties, in the distorted cell with that orbital filled, since r²SCAN would spread it out, and moves with the valence-band top from r²SCAN to HSE06. It isn't known whether the defect can turn positive.", "At a charge of −2, its 6 nearest O (at first 2.54 to 2.66 Å away) move about 0.25 Å outwards. At a charge of −1 the defect has the localised hole. 72% of its orbital is on one O, with 11% on another O and 8% on one Ba, up to 5.1 Å away. The first O's 3 bonds to Sr, of 2.46 to 2.64 Å, lengthen by 0.12 Å, and its 2 bonds to Ba, of 2.54 to 2.64 Å, change by between −0.01 and +0.13 Å.", "At a charge of 0 it or the atoms near it can rearrange, but the best such structure that was found misses being stable by 0.06 eV where it comes nearest: one O atom nearby moves 2.6 Å, into the empty site, and then has 1 O at 1.49 Å.", "These energies put the crystal 25 meV per atom above its competing phases of other formulas, which is within the functional's error, so it is taken as level with them, which narrows the chemical potentials' range or fixes them.", "At a charge of −1 the defect can capture an electron from the conduction-band bottom, which frees 3.04 eV. The atoms then move, by 2.9 amu^½ Å in mass-weighted distance, and give 0.79 eV to phonons, so the emission peaks at 2.24 eV. Of that relaxation, 0.40 eV is the correction for the cell's size, mostly for the ions' polarisation beyond it. The motion and its forces are only those within the cell. By the forces that set off that motion, the phonons' mean energy is 36 meV, and so the Huang–Rhys factor is 22. That makes the band 0.40 eV wide at half its height in the cold, and 0.51 eV at 300 K. The two states' parabolas cross 1.6 eV up, which is the classical barrier to capture without light. Any error in HSE06's gap passes into these energies. Stiff modes rule the phonons' mean energy, so the Huang–Rhys factor is a lower bound. In our tests in GaN, this method's emission peaks were 0.15 to 0.9 eV too low.", "At a charge of +2 at least one starting structure didn't settle, or rearranged the whole cell, and is left out. At a charge of 0 or above, the vacancy's holes can bond the anions around it in many ways. So further starting structures brought those anions together, or moved one towards the empty site. The most promising new structures, if any, were also relaxed in r²SCAN, and count where it finds them clearly lower. A still lower one isn't ruled out.", "These further numbers aren't settled. A state at a charge of +1 isn't counted, since this method can't put a further, loosely held hole on the same footing as the trapped first one. If it is counted, then by r²SCAN's own states, at +2, +1, 0, −1 and −2, without the trapped one, (+1/−2) lies 0.44 eV above the valence-band top, and the metastable (0/−1) lies 1.00 eV below the conduction-band bottom.", "By this method a hole also traps itself in the perfect crystal, by 0.24 eV, so no more than the rest of its depth binds it to the defect.", "These numbers aren't settled, and are only for information. With the Fermi level at the valence-band top, the formation energy came out at 3.36 eV or less at a charge of 0. A bound isn't a run's energy, but that of the next charge with a weakly bound carrier added.", "O₂ is taken as no richer than at 1000 K and 1 bar, and all else is at 0 K. With the Fermi level less than 1.79 eV below the conduction-band bottom its energy is below zero, so it would form until it had pushed the Fermi level back.", "Only the nearest neighbours are listed, so longer bonds may be left out. HSE06 often makes so wide a gap too narrow, by a few tenths of an eV or, in the widest, by over 2 eV, so levels may lie further from one edge or both than is given, and one just inside the true gap may be missed. The edges' error also passes into the formation energies of charged states, and of those with a shallow or localised carrier.", "Another form of this crystal is 4 meV per atom lower, so this one may be unstable to a distortion that this supercell can't hold."]}, "run_times": {"this_property": ["Our DFT code, r²SCAN single point (6 atoms, 72 k-points): 7 s on 4 vCPUs (AMD EPYC).", "Our DFT code, HSE06 single point with band energies (6 atoms, 72 k-points, bands at 1 k-point): 9 s on 16 vCPUs (AMD EPYC).", "Our DFT code, r²SCAN single point with band energies (6 atoms, 243 k-points, bands at 4 k-points): 8 s on 4 vCPUs (AMD EPYC).", "Our DFT code, r²SCAN DFPT Γ-point phonons, permittivity and Born charges with their ground state (6 atoms, 135 k-points, further k-points of its own for the field's response): 19 s on 16 vCPUs (AMD EPYC).", "pydefect, finite-size charge corrections, 26 runs: 2 to 4 s each on 4 vCPUs, summing to 64 s.", "Its runs, timed or not, include those on the perfect crystal, and any on an element, but not those behind its hull of competing phases."]}}